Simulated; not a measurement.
{"formula": "ScTiTaO6", "space_group": "P4_2nm", "property": "dielectric response", "method": {"name": "r²SCAN perturbation theory, at 0 K", "program": "dft", "known_error": "In our tests against measurements, in r²SCAN, electronic permittivities over 5, in transition metals' compounds, were typically 16% too high (12 crystals)."}, "notes": ["The indices and the reflectance, at normal incidence, hold well below the gap and above the vibrations, and the polarisability is by Clausius and Mossotti's relation. A single permittivity is a mean over directions, and the single index and the reflectance follow from the mean electronic permittivity. The principal indices are listed lowest first, and the birefringence is their spread.", "Tensors have x along a and y in the plane of a and b, and a Born tensor is that of the atom at its site's listed position, with a row for each direction of the field. An element's sites are numbered in the structure's order.", "The listed frequencies are harmonic, at Γ and transverse, with each degenerate set given once, and a negative one is imaginary. Stability away from Γ wasn't calculated.", "The values leave out spin–orbit coupling.", "The remaining notes are on the crystal's structure and ground state.", "The gap in r²SCAN is typically 20 to 30% too narrow, by our tests."], "caution": "Some of these results are doubtful; see the notes after them.", "structure": {"cell": {"a": 4.706, "c": 9.213}, "sites": [["Sc", "2a", 0, 0, 0], ["Ti", "2a", 0, 0, 0.3316], ["Ta", "2a", 0, 0, 0.666], ["O", "4c", 0.1869, 0.1869, 0.4964], ["O", "4c", 0.1999, 0.1999, 0.175], ["O", "4c", 0.2024, 0.2024, 0.8216]], "relaxed_in": "r²SCAN", "starting_structure": "a calculated one from the Alexandria database"}, "values": {"static_permittivity": null, "electronic_permittivity": 5.51, "ionic_permittivity": null, "refractive_index": 2.35, "principal_refractive_indices": [2.303, 2.303, 2.434], "birefringence": 0.131, "reflectance_below_the_gap": 0.162, "electronic_polarisability_Å3_per_formula_unit": 14.6, "static_permittivity_tensor": null, "electronic_permittivity_tensor": [[5.3, 0, 0], [0, 5.3, 0], [0, 0, 5.92]], "born_charges_e": [{"site": "Sc", "mean": 4.41, "tensor": [[4.21, -0.62, 0], [-0.62, 4.21, 0], [0, 0, 4.82]]}, {"site": "Ti", "mean": 6.26, "tensor": [[5.95, -0.77, 0], [-0.77, 5.95, 0], [0, 0, 6.9]]}, {"site": "Ta", "mean": 7.4, "tensor": [[7.05, -0.89, 0], [-0.89, 7.05, 0], [0, 0, 8.09]]}, {"site": "O1", "mean": -2.95, "tensor": [[-2.44, -1.12, 0.05], [-1.12, -2.44, 0.05], [0.01, 0.01, -3.95]]}, {"site": "O2", "mean": -3.06, "tensor": [[-3.13, -1.77, 0.51], [-1.77, -3.13, 0.51], [0.39, 0.39, -2.93]]}, {"site": "O3", "mean": -3.03, "tensor": [[-3.03, -1.69, -0.67], [-1.69, -3.03, -0.67], [-0.53, -0.53, -3.03]]}], "infrared_active_frequencies_cm-1": [-8, 130, 184, 230, 235, 252, 269, 307, 309, 341, 379, 391, 415, 437, 485, 493, 502, 506, 551, 603, 712, 806], "permittivity_that_each_adds": null, "other_optical_frequencies_cm-1": [120, 135, 204, 212, 275, 320, 370, 400, 408, 429, 534, 602, 708, 722, 841], "highest_polar_longitudinal_frequency_cm-1": 813}, "ground_state": {"method": "r²SCAN", "program": "dft", "energy_above_hull_meV_per_atom": 28, "magnetic_order": "none"}, "notes_on_the_results": {"notes": ["The static permittivity is too unsure to count as a result. A polar vibration, at 8i cm⁻¹, is too near zero to tell whether the crystal would distort, since for such a vibration a real frequency under 20 cm⁻¹ can't be told from an imaginary one. From the electrons and the real vibrations alone, the static permittivity would be 59.9 in the plane of a and b and 58.8 along c, with a mean of 59.6.", "The lowest optical vibration's kinetic energy is 72% Ta and 28% Ti, and the highest one's 97% O."]}, "run_times": {"this_property": ["r²SCAN DFPT Γ-point phonons, permittivity and Born charges with their ground state (18 atoms, 64 k-points, further k-points of its own for the field's response): 60 s on 16 vCPUs (Intel Xeon).", "r²SCAN DFPT Γ-point phonons with their ground state (18 atoms, 294 k-points): 56 s on 16 vCPUs (AMD EPYC).", "Together these used 31 vCPU-minutes."]}}